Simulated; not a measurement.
{"defect": "interstitial O", "place": "1.5 Å into the amorphous Al₂O₃ from interface 1, amorphous ZrO₂ under amorphous Al₂O₃", "stack": "amorphous ZrO₂ on amorphous Al₂O₃", "series": ["interstitial O beside site 221 in a stack of amorphous HfO₂ on amorphous Al₂O₃, and in stacks made from the same glass, by the share of Zr among Hf and Zr", "interstitial O in a stack of amorphous ZrO₂ on amorphous Al₂O₃, by its depth at interface 1, amorphous ZrO₂ under amorphous Al₂O₃"], "model": "The clean cell has 250 atoms and is 11.0 × 11.0 Å in the plane. It repeats 12 Å of amorphous ZrO₂ and 11 Å of amorphous Al₂O₃, with no vacuum. The periodic stack has 12 Å of amorphous ZrO₂ and 11 Å of amorphous Al₂O₃, with two abrupt interfaces and no hydrogen. Both glasses were melted and quenched together, with walls to keep their cations from mixing, on the learned potential NEP89, and then annealed on the learned potential PET-MAD, while a restraint kept the layers from polarising along the normal. This one was chosen from 8 that r²SCAN relaxed, by their energies, gaps, built-in fields and odd coordinations. It was made with Hf, of which Zr then replaced all. r²SCAN aged it by keeping whichever of 294 local disturbances lowered it, and relaxed its atoms and its period at a fixed area. The glass rearranged a little on that replacement, with atoms moving by up to 1.3 Å. It is one model of many possible local structures.", "method": "Plane-wave PAW DFT in our DFT code, with waves that fade out about a cutoff of 510 eV and end at 561, the one k-point (¼, ¼, ¼) and 0.01 eV of Gaussian smearing. The meta-GGA r²SCAN and the screened hybrid HSE06 each relaxed all the atoms, at a fixed lattice. The learned potential PET-MAD, which knows no charge, relaxed 164 starts near this site and proposed 32 forms. Rough neutral single points, and then the relaxed states' orbitals, suggested which charges could be stable with the Fermi level between about -0.2 and 5.4 eV on HSE06's scale below. No charge past ±4 was tried, nor past ±2 in a cell that differs from the clean one only by an O atom or an added H. r²SCAN relaxed the likeliest forms, and some that were built by rule, with the charge +2, +1, 0, −1 or −2. In each charge that it held, it also relaxed any new form among the lowest two that another learned potential found from those forms and 32 or more distortions. That search had two rounds, whose starts and forms are counted together, repeats included. The second had more and other distortions, and handed up to twice as many forms to r²SCAN. HSE06 relaxed the lowest of them and further starts, with the charge +2, +1, 0, −1 or −2. Each charge's lowest state was then solved again, in every functional, with a free spin and a search for lower electronic states. A charge counts only if it stays at the defect. Its periodic images are removed by this study's own solution of Komsa and Pasquarello's model, with a Gaussian charge and a fitted dipole between layers of calculated permittivity, lined up at the far atoms. As a check, HSE06 relaxed each state again in a cell of twice the area, without that search. A layer's band edges are calculated apart, in the same functional on a k-mesh, and lined up by the potential at its inner atoms. They are the bulk material's, and lack a thin layer's confinement, though a monolayer's are those of the lone sheet. A crystal's have r²SCAN's shift from spin–orbit coupling, which nothing else has, and a glass's lie in the tails of its bands. No energy has vibrations or temperature.", "known_errors": "Against 10 measured levels of dangling bonds at Si and SiC under SiO₂, HSE06 was 0.58 eV off on average (28% of the gap). That failed our check, as it did no better between like cases than predicting no change. On Si its +1/0 levels were on average 0.31 eV too low (28%), and its 0/−1 levels 0.13 eV too high (12%). On SiC those of a C adatom over a second-layer C, which may not be the measured centre, were 2.01 eV too high (62%). Against 46 measured levels of main-group defects in bulk crystals, placed in the middle of such stacks' channels, HSE06 gave a value for 43, and was 0.13 eV off on average (7% of the gap). That missed our marks, but beat predicting no change between like cases. Against 24 measured levels of transition metals placed likewise, HSE06 was 0.18 eV off on average (13% of the gap). That passed our check. Against 9 measured levels in insulators, which are less surely assigned, HSE06 gave a value for 7, and was 0.54 eV off on average (8% of the insulator's calculated gap), mostly too low. That missed our marks, but beat predicting no change between like cases. Against 36 measured valence offsets at insulators, HSE06 was 0.73 eV off on average (36% of their size), mostly too low. That missed our marks, but beat predicting no change between like cases. HSE06's isotropic hyperfine couplings were a median of 22% from 9 measured ones. That missed our marks, but beat predicting no change between like cases. A 4×4 k-mesh moved r²SCAN's formation energies of seven defects by up to 0.03 eV (about 1%) in a stack on Si that is 12 Å wide, and a Si vacancy's by 0.18 eV (about 5%) in one of 11 Å. The search for forms had one round unless the method says two, and it can miss a lower one, above all in a glass. After one round, a harder search put some charge over 0.1 eV lower in r²SCAN in 18 of 70 random defects, by 0.55 eV on average (19% of those formation energies) and up to 1.3. After two, a third round did so in 8 of 50 others, by 0.47 eV on average (23% of those formation energies) and up to 1.0. A state with fewer than two unpaired electrons had our DFT code's light search for lower electronic states, and its standard one lowered none of 180 such states. In 139 defects, VASP's r²SCAN levels on the same structures differed by 0.02 eV on average (0.8% of the first layer's HSE06 gap).", "notes": ["In charge +1 the atoms ended in different forms in HSE06 and r²SCAN, so part of their difference is one of structure.", "In HSE06's charge −2 the stack has rebonded well beyond the defect, and an atom over 5 Å away has moved by over 1 Å. Its energy and levels include that rearrangement.", "In HSE06's charge +1 the added atom has displaced one of the stack's own, which leaves O221 as the interstitial. ", "In HSE06's charge +2 the added atom has pushed one of the stack's own over 2 Å away. The place given is the added atom's, and the trap may lie several Å from it.", "In HSE06's charge −1 and −2 the atoms that have moved or rebonded reach nearly or right across the cell, so that form may need its own periodic images. ", "A level within about 1 eV of an edge of amorphous Al₂O₃ may be that of a carrier which the glass traps by itself, beside the defect.", "In charge +2 it lies 0.0 Å into the amorphous ZrO₂ from interface 1, amorphous ZrO₂ under amorphous Al₂O₃.", "In charge +1 it lies 2.6 Å into the amorphous Al₂O₃ from interface 1, amorphous ZrO₂ under amorphous Al₂O₃."], "conventions": "Edges, levels and orbitals count from each functional's own valence edge of amorphous ZrO₂, where that layer comes nearest to the defect. A formation energy has the Fermi level there, and exchanges atoms with O₂ molecules. Atoms keep their numbers in the clean stack. The near atoms' places count from the defect's centre, with z across the layers. Each is at its periodic image nearest that, so a bond may cross the cell's edge. An IAO charge is an atom's charge in our DFT code's intrinsic atomic orbitals. A distortion includes any shift of whole layers against each other, which so small a cell can exaggerate.", "band_edges_eV": {"HSE06": {"amorphous ZrO₂": {"valence": 0.0, "conduction": 5.06}, "amorphous Al₂O₃": {"valence": 0.0, "conduction": 5.44}}, "r²SCAN": {"amorphous ZrO₂": {"valence": 0.0, "conduction": 3.99}, "amorphous Al₂O₃": {"valence": 0.09, "conduction": 4.47}}}, "lowest held charges as the Fermi level rises through the gap of amorphous ZrO₂": {"HSE06": ["+2 (with carriers in a trap beside the site)", "0", "−2"], "r²SCAN": ["+2 (with carriers in a trap beside the site)", "0", "−2"]}, "U = E(q+1) + E(q−1) − 2E(q), in eV, by q": {"−1": {"HSE06": -1.82, "r²SCAN": -1.38}}, "to_add_to_HSE06's_formation_energies_eV": {"with O from amorphous Al₂O₃ that is in equilibrium with the element Al": 5.0}, "agreement_of_the_functionals": {"formation_energies_of_one_sign": "4 of 5"}, "run_times": ["r²SCAN relaxation in our DFT code, 28 runs (250 to 251 atoms): 46 to 919 s each on 16 vCPUs (AMD EPYC, AMD EPYC 9755, Intel Xeon, Intel Xeon 6975P-C).", "search of the defect's forms with the learned potential PET-MAD, 2 runs (251 atoms): 770 to 781 s each on 16 vCPUs (Intel Xeon).", "r²SCAN single point with a search for lower states in our DFT code, 5 runs (250 to 251 atoms): 138 to 770 s each on 16 vCPUs (AMD EPYC, Intel Xeon).", "r²SCAN rough single points on the proposed forms in our DFT code, 8 runs (251 atoms): 89 to 385 s each on 16 vCPUs (AMD EPYC, Intel Xeon).", "relaxations with a learned potential, and not DFT, 9 runs (251 atoms): 10 to 17 s each on one shared H100.", "r²SCAN relaxation in our DFT code, 15 runs (250 to 251 atoms): 10 to 26 s each on one H100.", "r²SCAN single point with a search for lower states in our DFT code, 3 runs (251 atoms): 15 to 17 s each on one H100.", "HSE06 relaxation in our DFT code (250 atoms): 357 s on 16 vCPUs (AMD EPYC).", "HSE06 single point with a search for lower states in our DFT code (250 atoms): 613 s on 32 vCPUs (AMD EPYC).", "HSE06 relaxation in our DFT code, 14 runs (251 to 501 atoms): 15 to 160 s each on one H100.", "HSE06 single point with a search for lower states in our DFT code, 8 runs (251 atoms): 39 to 120 s each on one H100.", "HISS single point with a search for lower states in our DFT code, 5 runs (251 atoms): 59 to 77 s each on one H100.", "HISS single point with a search for lower states in our DFT code (250 atoms): 638 s on 32 vCPUs (AMD EPYC).", "TASK single point with a search for lower states in our DFT code, 5 runs (251 atoms): 14 to 19 s each on one H100.", "TASK single point with a search for lower states in our DFT code (250 atoms): 159 s on 16 vCPUs (AMD EPYC)."]}